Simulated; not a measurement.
{"formula": "V3CrGa2N2", "space_group": "P3m1", "property": "plasma frequency and Fermi velocity", "method": {"name": "r²SCAN", "program": "The DFT code and BoltzTraP2 26.3.1", "known_error": "In our tests on 28 metals, its plasma frequencies missed the measured ones by 13% in the median and were mostly too high, most of all in the magnets Fe and FeSn, at 1.7 and 2.6 times the measured."}, "notes": ["BoltzTraP2 interpolated the bands from 759 irreducible k-points. The sums over the Fermi surface are at 300 K, without spin–orbit coupling, averaged over magnetic domains. The plasma frequency is Drude's, unscreened. All electrons are taken to have one mean free path λ, which isn't calculated. Correlations that make electrons heavier are left out.", "These are the figures of the magnetic order that is given, and can change much with that order.", "The remaining notes are on the crystal's structure and ground state.", "r²SCAN can give a metal moments that are too large, or that the real one lacks, and can choose the wrong order."], "caution": "The crystal's structure or ground state is in some doubt; see the notes after the results.", "values": {"plasma_frequency_eV": 2.23, "rms_fermi_velocity_1e5_m_per_s": 2.09, "resistivity_times_mean_free_path_1e-16_ohm_m2": 23.0, "lowest_plasma_frequency_eV": 0.81, "highest_plasma_frequency_eV": 2.67, "resistivity_times_mean_free_path_along_best_axis_1e-16_ohm_m2": 16.5, "resistivity_times_mean_free_path_along_worst_axis_1e-16_ohm_m2": 106}, "structure": {"cell": {"a": 2.873, "c": 13.051}, "sites": [["V", "1a", 0, 0, 0], ["V", "1a", 0, 0, 0.3241], ["V", "1b", "1/3", "2/3", 0.4961], ["Cr", "1b", "1/3", "2/3", 0.8191], ["Ga", "1a", 0, 0, 0.6573], ["Ga", "1b", "1/3", "2/3", 0.162], ["N", "1c", "2/3", "1/3", 0.4093], ["N", "1c", "2/3", "1/3", 0.9058]], "relaxed_in": "r²SCAN", "starting_structure": "a calculated one from the Open Quantum Materials Database"}, "ground_state": {"method": "r²SCAN", "program": "dft", "energy_above_hull_meV_per_atom": 47, "magnetic_order": "antiferromagnetic"}, "notes_on_the_results": {"notes": ["The plasma frequency is 2.67 eV in the ab plane and 0.81 along c, with a root mean square of 2.23. On their own k-mesh, these sums have 0.51 states per eV and atom at the Fermi level.", "The resistivity times λ is 16.5 × 10⁻¹⁶ Ω m² in the ab plane and 106 along c, with a harmonic mean of 23.0.", "The remaining notes are on the crystal's structure and ground state.", "In its magnetic order, a distortion strains the crystal by up to 1.2% and shifts atoms by up to 0.07 Å, which is averaged out in the structure that is given."]}, "run_times": {"this_property": ["r²SCAN single point with band energies, 5 runs (16 atoms, 480 k-points, spin-polarised): from 63 s (bands at 112 k-points) to 2.2 min (bands at 759 k-points) on 16 vCPUs (AMD EPYC), summing to 8.7 min.", "BoltzTraP2, band interpolation and Boltzmann transport, 3 runs (16 atoms): from 6 s (12 bands, 112 irreducible k-points) to 8 s (14 bands, 759 irreducible k-points) on 4 vCPUs (AMD EPYC), summing to 20 s.", "Together these used 2.3 vCPU-hours."]}}